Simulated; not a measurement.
{"formula": "GaSnO2F", "space_group": "P4mm", "property": "spin–orbit splittings at the band edges", "method": {"name": "r²SCAN with spin–orbit coupling", "program": "dft", "known_error": "In our tests on 11 semiconductors with no atom heavier than tellurium, r²SCAN's split-off energies were typically 5% under the measured ones (in Carrier and Wei, arXiv:cond-mat/0403409), while its gaps are usually too narrow, and its spin splittings have had only one test against measurement (Sakano et al., arXiv:1205.3005)."}, "notes": ["The bands, and so the gap, were made self-consistent with spin–orbit coupling, with no atom moved.", "The remaining notes are on the crystal's structure and ground state.", "The gap in r²SCAN is typically 20 to 30% too narrow, by our tests."], "structure": {"cell": {"a": 3.747, "c": 4.894}, "sites": [["Ga", "1a", 0, 0, 0], ["Sn", "1b", 0.5, 0.5, 0.3842], ["O", "2c", 0.5, 0, 0.1211], ["F", "1a", 0, 0, 0.6279]], "relaxed_in": "r²SCAN", "starting_structure": "a calculated one from the Open Quantum Materials Database"}, "values": {"r²SCAN_gap_without_the_coupling_eV": 2.57, "r²SCAN_gap_with_the_coupling_eV": 2.57, "valence_top_at": "R", "conduction_bottom_at": "Γ", "valence_spin_splitting_meV": 0, "valence_spin_splitting_coefficient_α_eV_Å": 0.05, "conduction_spin_splitting_meV": 0, "conduction_spin_splitting_coefficient_α_eV_Å": "under 0.05"}, "ground_state": {"method": "r²SCAN", "program": "dft", "energy_above_hull_meV_per_atom": 85, "magnetic_order": "none"}, "notes_on_the_results": {"notes": ["Without the coupling, neither edge is a threefold level that lies clear of the other bands, so no split-off energy is given.", "Spins at the valence edge: the band's two branches lie within 1 meV of each other. Near R they part by 2αk, with a linear coefficient α of 0.05 eV Å along [0 1 0], under 0.05 along [1 0 0], and next to nothing at right angles to both. The spins mix Rashba's pattern with Dresselhaus's. Their component along any one axis makes up at most 89% of their squared length, with each direction of k weighted by its splitting squared. The points that are equivalent to it, or nearly, have other axes, and over them all the share is 50%. Rashba's pattern makes up 82% of the spins' squared length, with the same weights.", "Spins at the conduction edge: the band's two branches lie within 1 meV of each other. Near Γ they have no splitting that is linear in k, or one with a coefficient under 0.05 eV Å. The fit gives about 0.031, which is too small to be resolved here."]}, "run_times": {"this_property": ["r²SCAN+SOC single point with band energies (5 atoms, 150 k-points, with a search for the band edges over many further k-points): 7 s on 16 vCPUs (AMD EPYC)."]}}